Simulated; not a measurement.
{"formula": "LaMnFeO5", "space_group": "Pbam", "property": "electric field gradients and quadrupole couplings", "method": {"name": "r²SCAN+U (U = 1.7 eV on Mn and 2.5 eV on Fe)", "program": "dft", "known_error": "In our tests on 74 crystals, none a known magnet or with a U, 83 quadrupole couplings lay typically 10% from the measured ones, but small ones can be far off, and in four salts with nearly degenerate d orbitals Fe's Mössbauer splittings were mostly 1.6 to 3 times too large."}, "notes": ["The gradients are for atoms at rest. Vzz is the tensor's principal value of largest size. A coupling is the size of eQVzz/h, for the isotope's tabulated quadrupole moment Q (Stone, IAEA, INDC(NDS)-0833, 2021). A site's number counts its element's sites in the structure's order.", "The gradients are those of the magnetic state, whose order, uneven filling of the orbitals or slight distortion can give a site a gradient or an asymmetry that the structure's symmetry forbids. Where it makes a site's atoms differ, the largest is given. An NQR line leaves out the hyperfine field of that order, which would split it.", "The remaining notes are on the crystal's structure and ground state.", "In our tests on oxides, the gap in r²SCAN with a U missed measured ones by 0.5 eV on average, and was about as often too wide as too narrow.", "r²SCAN+U can choose the wrong magnetic order, or give one to a crystal that really has none."], "values": {"sites": {"La": {"Vzz_1e21_V_per_m2": 11.8, "asymmetry": 0.31, "isotope": "139La", "quadrupole_coupling_size_MHz": 58.9, "highest_NQR_line_MHz": 12.5}, "Mn": {"Vzz_1e21_V_per_m2": -3.2, "asymmetry": 0.75, "Vzz_axis": "towards a neighbouring O", "isotope": "55Mn", "quadrupole_coupling_size_MHz": 25.6, "highest_NQR_line_MHz": 7.05}, "Fe": {"Vzz_1e21_V_per_m2": 5.92, "asymmetry": 0.43}, "O1": {"Vzz_1e21_V_per_m2": -1.72, "asymmetry": 0.55, "isotope": "17O", "quadrupole_coupling_size_MHz": 1.07, "highest_NQR_line_MHz": 0.304}, "O2": {"Vzz_1e21_V_per_m2": -7.26, "asymmetry": 0.61, "isotope": "17O", "quadrupole_coupling_size_MHz": 4.49, "highest_NQR_line_MHz": 1.27}, "O3": {"Vzz_1e21_V_per_m2": -9.43, "asymmetry": 0.11, "isotope": "17O", "quadrupole_coupling_size_MHz": 5.83, "highest_NQR_line_MHz": 1.75}, "O4": {"Vzz_1e21_V_per_m2": 6.68, "asymmetry": 0.22, "isotope": "17O", "quadrupole_coupling_size_MHz": 4.13, "highest_NQR_line_MHz": 1.23}}}, "structure": {"cell": {"a": 7.67, "b": 8.749, "c": 5.745}, "sites": [["La", "4g", 0.1413, 0.3289, 0], ["Mn", "4e", 0, 0, 0.2548], ["Fe", "4h", 0.1132, 0.6426, 0.5], ["O", "4f", 0, 0.5, 0.2756], ["O", "4g", 0.1511, 0.0508, 0], ["O", "4h", 0.1519, 0.0623, 0.5], ["O", "8i", 0.0936, 0.7982, 0.2522]], "relaxed_in": "r²SCAN+U (U = 1.7 eV on Mn and 2.5 eV on Fe)", "starting_structure": "a guess, made by putting other elements into another crystal's structure, and relaxing or resizing it with learned potentials"}, "ground_state": {"method": "r²SCAN+U", "program": "dft", "energy_above_hull_meV_per_atom": 0, "magnetic_order": "ferrimagnetic"}, "notes_on_the_results": {"notes": ["By Löwdin's projections, Mn's d orbitals hold 4.97 electrons, and dxy + dx²−y² − (dxz + dyz)/2 − dz² is −0.08, with z along the axis of Vzz. These counts move charge from anions to cations, so they compare only between sites with like neighbours, and to about 0.03 electron. A positive imbalance makes Vzz more positive, but uneven p orbitals, which aren't counted, often outweigh it."]}, "run_times": {"this_property": ["r²SCAN+U single point with electric field gradients (32 atoms, 128 k-points, spin-polarised): 62 s on 16 vCPUs (AMD EPYC).", "r²SCAN+U single point (32 atoms, 128 k-points, spin-polarised): 2.8 min on 16 vCPUs (Intel Xeon).", "Together these used 61 vCPU-minutes."]}}